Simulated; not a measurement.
{"formula": "Ni6GeSi", "space_group": "P4/mmm", "property": "band gap", "method": {"name": "HSE06, without phonons or spin–orbit coupling", "program": "dft", "known_error": "In our tests HSE06 closed several narrow gaps, of up to 0.3 eV, and an optical one of 0.75 eV. A zero can also be false where the real crystal has a lower symmetry."}, "caution": "The crystal's structure or ground state is in some doubt; see the notes after the results.", "values": {"band_gap_eV": 0.0}, "structure": {"cell": {"a": 3.581, "c": 6.701}, "sites": [["Ni", "1a", 0, 0, 0], ["Ni", "1d", 0.5, 0.5, 0.5], ["Ni", "4i", 0, 0.5, 0.2428], ["Ge", "1b", 0, 0, 0.5], ["Si", "1c", 0.5, 0.5, 0]], "relaxed_in": "r²SCAN", "starting_structure": "a calculated one from the Open Quantum Materials Database"}, "ground_state": {"method": "r²SCAN", "program": "dft", "energy_above_hull_meV_per_atom": 45, "band_gap_eV": 0.0, "magnetic_order": "none"}, "notes_on_the_results": {"notes": ["The remaining notes are on the crystal's structure and ground state.", "The crystal's relaxation moved far from the starting structure.", "Another structure of this formula, one from the Materials Project in space group P4/mmm too but with its atoms arranged differently, lies 45 meV per atom below the crystal."]}, "run_times": {"this_property": ["HSE06 single point with band energies (8 atoms, 216 k-points, bands at 7 k-points): 28 s on 16 vCPUs (Intel Xeon)."]}}